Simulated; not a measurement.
{"formula": "C9H16B9CoP2", "space_group": "P-1", "property": "orbital make-up of the electronic states", "method": {"name": "r²SCAN+rVV10, with Löwdin's projections of the states", "program": "our DFT code", "known_error": "In our tests on 61 crystals, our DFT code and VASP agreed within 0.05 eV on a centre and 1 point on a share nine times in ten, but another choice of orbitals often changes a share by 10 to 60% of itself, and typically moves a centre by 0.1 eV, or by 0.3 for an early metal's d and 0.7 for a metal's p."}, "notes": ["Our DFT code projects the states on free atoms' orbitals, made orthogonal by Löwdin's method, and our own script averages over energy, so counts and shares are approximate.", "A shell's centre is the mean energy of the middle 80% of its filled states, over all its element's atoms, and its marks are the means around their 10% and 90% points. Its count includes its share of the bonds, so a formally empty shell has one too.", "Energies are from the valence-band top, and states are counted down to −12 eV, or −17 for B 2p, C 2p and P 3p. A shell may have gaps between its marks, so its centre is a mean and needn't be a level. Weight in a distant band can pull a mark far out, and the centre too.", "The shares of the highest filled and the lowest empty state are means over any states that are degenerate with them. Those within 0.3 eV can differ, since a flatter band nearby can outweigh that state.", "The rest of the states lies in shells that aren't named, such as most elements' outer s, or in no orbital, as between the atoms. Most metals' empty p shells aren't projected on, so their neighbours' counts and shares take in part of that weight."], "caution": "The crystal's structure or ground state is in some doubt; see the notes after the results.", "structure": {"cell": {"a": 7.082, "b": 9.096, "c": 11.712, "alpha": 75.49, "beta": 85.13, "gamma": 78.92}, "sites": [["Co", "2i", 0.1921, 0.4521, 0.2559], ["B", "2i", 0.0044, 0.1851, 0.8411], ["B", "2i", 0.0165, 0.6514, 0.2825], ["B", "2i", 0.0229, 0.6277, 0.1349], ["B", "2i", 0.1333, 0.8106, 0.28], ["B", "2i", 0.1558, 0.7731, 0.0418], ["B", "2i", 0.2186, 0.8814, 0.1336], ["B", "2i", 0.2518, 0.6198, 0.3382], ["B", "2i", 0.3803, 0.765, 0.2407], ["B", "2i", 0.3998, 0.7397, 0.0913], ["C", "2i", 0.0087, 0.6854, 0.7046], ["C", "2i", 0.0794, 0.316, 0.4], ["C", "2i", 0.1358, 0.256, 0.2182], ["C", "2i", 0.279, 0.2483, 0.3912], ["C", "2i", 0.3138, 0.2091, 0.2781], ["C", "2i", 0.3558, 0.8868, 0.6767], ["C", "2i", 0.3891, 0.844, 0.5668], ["C", "2i", 0.4325, 0.2229, 0.4677], ["C", "2i", 0.4992, 0.8597, 0.7546], ["P", "2i", 0.2885, 0.553, 0.068], ["P", "2i", 0.4677, 0.5464, 0.2287], ["H", "2i", 0.0084, 0.3585, 0.4736], ["H", "2i", 0.0818, 0.8946, 0.3448], ["H", "2i", 0.1024, 0.4113, 0.9064], ["H", "2i", 0.1225, 0.3675, 0.654], ["H", "2i", 0.1144, 0.2464, 0.1303], ["H", "2i", 0.1275, 0.827, 0.9399], ["H", "2i", 0.1542, 0.1, 0.8619], ["H", "2i", 0.1576, 0.6402, 0.7249], ["H", "2i", 0.2319, 1.0126, 0.0927], ["H", "2i", 0.213, 0.9434, 0.6987], ["H", "2i", 0.2912, 0.5746, 0.4398], ["H", "2i", 0.2704, 0.8673, 0.5083], ["H", "2i", 0.407, 0.2533, 0.552], ["H", "2i", 0.4726, 0.8935, 0.8377], ["H", "2i", 0.4655, 0.2322, 0.9726], ["H", "2i", 0.5063, 0.8128, 0.2726]], "relaxed_in": "r²SCAN+rVV10", "starting_structure": "a measured one from the Crystallography Open Database"}, "values": {"filled_shells": {"Co 3d": {"electrons_per_atom": 7.7, "centre_eV": -1.61, "lower_mark_eV": -4.3, "upper_mark_eV": -0.5}, "B 2p": {"electrons_per_atom": 2.4, "centre_eV": -3.98, "lower_mark_eV": -9.9, "upper_mark_eV": -1.4}, "C 2p": {"electrons_per_atom": 3.1, "centre_eV": -5.51, "lower_mark_eV": -11.6, "upper_mark_eV": -1.6}, "P 3p": {"electrons_per_atom": 3.1, "centre_eV": -3.38, "lower_mark_eV": -8.6, "upper_mark_eV": -0.8}, "H 1s": {"electrons_per_atom": 0.8, "centre_eV": -4.55, "lower_mark_eV": -8.6, "upper_mark_eV": -1.8}}, "shares_within_0.3_eV_of_the_valence_band_top_percent": {"C 2p": 41, "Co 3d": 29, "P 3p": 13, "B 2p": 11, "H 1s": 2, "the rest": 4}, "shares_within_0.3_eV_of_the_conduction_band_bottom_percent": {"Co 3d": 33, "C 2p": 30, "B 2p": 19, "P 3p": 14, "H 1s": 1, "the rest": 3}, "shares_of_the_highest_filled_state_percent": {"C 2p": 38, "Co 3d": 28, "P 3p": 15, "B 2p": 12, "H 1s": 2, "the rest": 5}, "shares_of_the_lowest_empty_state_percent": {"Co 3d": 33, "C 2p": 28, "B 2p": 20, "P 3p": 14, "H 1s": 1, "the rest": 3}}, "ground_state": {"method": "r²SCAN+rVV10", "program": "our DFT code", "energy_above_hull_meV_per_atom": 188, "magnetic_order": "none"}, "notes_on_the_results": {"notes": ["The remaining notes are on the crystal's structure and ground state.", "In our tests on crystals of molecules, so narrow a gap in r²SCAN+rVV10 was typically 40 to 50% narrower than HSE06's."]}, "run_times": {"this_property": ["Our DFT code, r²SCAN+rVV10 single point with density of states (74 atoms, 36 k-points, 280-point k-mesh for the density of states): 7.1 min on 16 vCPUs (Intel Xeon)."]}}